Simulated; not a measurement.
{"formula": "Ba3SrMg8", "space_group": "R3m", "property": "plasma frequency and Fermi velocity", "method": {"name": "r²SCAN", "program": "The DFT code and BoltzTraP2 26.3.1", "known_error": "In our tests on 28 metals, its plasma frequencies missed the measured ones by 13% in the median and were mostly too high, most of all in the magnets Fe and FeSn, at 1.7 and 2.6 times the measured."}, "notes": ["BoltzTraP2 interpolated the bands from 1030 irreducible k-points. The sums over the Fermi surface are at 300 K, without spin–orbit coupling. The plasma frequency is Drude's, unscreened. All electrons are taken to have one mean free path λ, which isn't calculated. Correlations that make electrons heavier are left out."], "caution": "The crystal's structure or ground state is in some doubt; see the notes after the results.", "values": {"plasma_frequency_eV": 3.04, "rms_fermi_velocity_1e5_m_per_s": 3.35, "resistivity_times_mean_free_path_1e-16_ohm_m2": 19.9, "lowest_plasma_frequency_eV": 2.84, "highest_plasma_frequency_eV": 3.13, "resistivity_times_mean_free_path_along_best_axis_1e-16_ohm_m2": 18.9, "resistivity_times_mean_free_path_along_worst_axis_1e-16_ohm_m2": 22.2}, "structure": {"cell": {"a": 6.577, "c": 32.207}, "sites": [["Ba", "3a", 0, 0, 0], ["Ba", "3a", 0, 0, 0.1251], ["Ba", "3a", 0, 0, 0.5], ["Sr", "3a", 0, 0, 0.6247], ["Mg", "3a", 0, 0, 0.312], ["Mg", "3a", 0, 0, 0.813], ["Mg", "9b", 0.1656, 0.8344, 0.8967], ["Mg", "9b", 0.1681, 0.8319, 0.3948]], "relaxed_in": "r²SCAN", "starting_structure": "a calculated one from the Alexandria database"}, "ground_state": {"method": "r²SCAN", "program": "dft", "energy_above_hull_meV_per_atom": 13, "magnetic_order": "none"}, "notes_on_the_results": {"notes": ["The plasma frequency is 3.13 eV in the ab plane and 2.84 along c, with a root mean square of 3.04. On their own k-mesh, these sums have 1.06 states per eV and atom at the Fermi level.", "The resistivity times λ is 18.9 × 10⁻¹⁶ Ω m² in the ab plane and 22.2 along c, with a harmonic mean of 19.9.", "The remaining notes are on the crystal's structure and ground state.", "Another structure of this formula, one built by analogy with a form of Li₈Ba₃Sr, in space group P3m1, lies 8 meV per atom below the crystal."]}, "run_times": {"this_property": ["r²SCAN single point with band energies (12 atoms, 108 k-points, bands at 28 k-points): 22 s on 4 vCPUs (AMD EPYC).", "r²SCAN single point with band energies, 8 runs (12 atoms, 108 k-points): from 14 s (bands at 58 k-points) to 66 s (bands at 1,030 k-points) on 16 vCPUs (AMD EPYC), summing to 4.5 min.", "BoltzTraP2, band interpolation and Boltzmann transport, 5 runs (12 atoms, 9 bands): from 3 s (144 irreducible k-points) to 8 s (1,030 irreducible k-points) on 4 vCPUs (AMD EPYC), summing to 23 s.", "Together these used 75 vCPU-minutes."]}}